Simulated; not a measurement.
{"formula": "Rb2V4O9", "space_group": "P4_2/m", "property": "electric field gradients and quadrupole couplings", "method": {"name": "r²SCAN+U (U = 1 eV on V)", "program": "dft", "known_error": "In our tests on 74 crystals, none a known magnet or with a U, 83 quadrupole couplings lay typically 10% from the measured ones, but small ones can be far off, and in four salts with nearly degenerate d orbitals Fe's Mössbauer splittings were mostly 1.6 to 3 times too large."}, "notes": ["The gradients are for atoms at rest. Vzz is the tensor's principal value of largest size. A coupling is the size of eQVzz/h, for the isotope's tabulated quadrupole moment Q (Stone, IAEA, INDC(NDS)-0833, 2021). A site's number counts its element's sites in the structure's order.", "The gradients are those of the magnetic state, whose order, uneven filling of the orbitals or slight distortion can give a site a gradient or an asymmetry that the structure's symmetry forbids. Where it makes a site's atoms differ, the largest is given. An NQR line leaves out the hyperfine field of that order, which would split it.", "The remaining notes are on the crystal's structure and ground state.", "r²SCAN+U can choose the wrong magnetic order, or give one to a crystal that really has none.", "A U can give moments to a compound with one d electron that really has none, as it does the metal SrVO₃, and VO₂, whose ions really pair."], "caution": "The crystal's structure or ground state is in some doubt; see the notes after the results.", "structure": {"cell": {"a": 5.657, "c": 14.894}, "sites": [["Rb", "4j", 0.2465, 0.2692, 0], ["V", "8k", 0.1457, 0.2881, 0.3008], ["O", "2e", 0, 0, 0.25], ["O", "8k", 0.1878, 0.6231, 0.2869], ["O", "8k", 0.2275, 0.7749, 0.0967]], "relaxed_in": "r²SCAN+U (U = 1 eV on V)", "starting_structure": "a calculated one from the Materials Project"}, "values": {"sites": {"Rb": {"Vzz_1e21_V_per_m2": 0.78, "asymmetry": 0.4, "isotope": "87Rb", "quadrupole_coupling_size_MHz": 2.53, "highest_NQR_line_MHz": 1.3}, "V": {"Vzz_1e21_V_per_m2": 7.08, "asymmetry": 0.14, "Vzz_axis": "towards a neighbouring O", "isotope": "51V", "quadrupole_coupling_size_MHz": 8.91, "highest_NQR_line_MHz": 1.9}, "O1": {"Vzz_1e21_V_per_m2": -1.82, "asymmetry": 0.0, "isotope": "17O", "quadrupole_coupling_size_MHz": 1.13, "highest_NQR_line_MHz": 0.338}, "O2": {"Vzz_1e21_V_per_m2": 2.29, "asymmetry": 0.63, "isotope": "17O", "quadrupole_coupling_size_MHz": 1.42, "highest_NQR_line_MHz": 0.399}, "O3": {"Vzz_1e21_V_per_m2": -0.88, "asymmetry": 0.65, "isotope": "17O", "quadrupole_coupling_size_MHz": 0.543, "highest_NQR_line_MHz": 0.152}}}, "ground_state": {"method": "r²SCAN+U", "program": "dft", "energy_above_hull_meV_per_atom": 0, "magnetic_order": "antiferromagnetic", "kind_of_order_is_decided_in_this_method": false}, "notes_on_the_results": {"notes": ["Among the atoms of V, Vzz lies along 4 different directions.", "By Löwdin's projections, V's d orbitals hold 3.31 electrons, and dxy + dx²−y² − (dxz + dyz)/2 − dz² is +0.34, with z along the axis of Vzz. These counts move charge from anions to cations, so they compare only between sites with like neighbours, and to about 0.03 electron. A positive imbalance makes Vzz more positive, but uneven p orbitals, which aren't counted, often outweigh it.", "The remaining notes are on the crystal's structure and ground state.", "The magnetic order is undecided, since the lowest states are too close to rank with confidence.", "The electrons with a U may settle in several states, and this is the lowest that a search found in this cell."]}, "run_times": {"this_property": ["r²SCAN+U single point with electric field gradients (60 atoms, 75 k-points, spin-polarised): 58 s on 16 vCPUs (AMD EPYC).", "r²SCAN+U single point (60 atoms, 75 k-points, spin-polarised): 83 s on 16 vCPUs (AMD EPYC).", "Together these used 38 vCPU-minutes."]}}